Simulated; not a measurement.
{"formula": "MgCd4Te5", "space_group": "I-4m2", "property": "surface energy and band edges", "of": {"face": "(1 0 1)", "terminations": ["Cd, with Te at 0.23 Å, Cd at 0.90 Å, Te at 1.13 Å, Cd at 1.82 Å, Te at 2.05 Å and Mg at 2.73 Å beneath it as cut", "Te, with Cd at 0.23 Å, Te at 0.92 Å and Mg at 1.14 Å beneath it as cut"]}, "method": {"name": "r²SCAN+rVV10 on a slab", "program": "dft"}, "notes": ["The cut breaks 5.3 Cd–Te (2.82 to 2.83 Å) and 1.3 Mg–Te (2.79 Å) bonds per nm², for the two new faces together.", "The slab's two sides differ, so its energy and stress are their means, and any pair of numbers is in the order of the terminations.", "The slab is bare and stoichiometric. A learned potential (PET-OMat) chose its cut.", "The values leave out spin–orbit coupling.", "The remaining notes are on the crystal's structure and ground state.", "The gap in r²SCAN+rVV10 is typically 20 to 30% too narrow, by our tests.", "With spin–orbit coupling a gap in r²SCAN+rVV10 is usually too narrow, so it needn't be nearer the real one than the gap without."], "caution": "Some of these results are doubtful; see the notes after them.", "structure": {"cell": {"a": 4.602, "c": 32.477}, "sites": [["Mg", "2a", 0, 0, 0], ["Cd", "4e", 0, 0, 0.1997], ["Cd", "4e", 0, 0, 0.4009], ["Te", "2c", 0, 0.5, 0.25], ["Te", "4f", 0, 0.5, 0.0484], ["Te", "4f", 0, 0.5, 0.6494]], "relaxed_in": "r²SCAN+rVV10", "starting_structure": "a calculated one, made by putting other elements into a structure from the Materials Project or the Crystallography Open Database and relaxing it with the learned potential PET-OMat", "slab": {"atoms": 50, "thickness_A": 22.8, "surface_cell": {"a": 4.6, "b": 16.56, "gamma": 98.0}}}, "values": {"mean_surface_energy_J_per_m2": null, "ionisation_energy_eV": null, "electron_affinity_eV": null}, "ground_state": {"method": "r²SCAN+rVV10", "program": "dft", "energy_above_hull_meV_per_atom": 1, "magnetic_order": "none"}, "notes_on_the_results": {"notes": ["As cut, the slab has an electric field inside, from a polar cut or from charge that passes between its sides, and it wasn't relaxed. Another termination of this face needn't have one. Such a field tilts a slab's levels, and makes its energy depend on its thickness. So its figures are unreliable, and none is given as a value."], "on_the_method": {"known_error": "None applies, since it gives no value."}}, "run_times": {"this_property": ["The learned potential PET-OMat, first guess at the structure, which DFT may not use (10 atoms): 7 s on 4 vCPUs (Intel Xeon).", "The learned potential PET-OMat, screening and relaxations of candidate slabs, 4 runs (at most 128 atoms): from 29 s (1 face) to 4.8 min (14 faces) on 16 vCPUs (Intel Xeon), summing to 6.8 min.", "r²SCAN+rVV10 relaxation in a fixed cell, 2 runs (cell with vacuum): 51 s (20 atoms, 9 k-points, 5 steps) and 3.4 min (50 atoms, 3 k-points, 4 steps) on 4 vCPUs (Intel Xeon 6975P-C).", "r²SCAN+rVV10 relaxation in a fixed cell (50 atoms, 4 k-points, cell with vacuum, 4 steps): 5 s on one H100 GPU.", "r²SCAN+rVV10 single point, 6 runs: from 13 s (10 atoms, 44 k-points) to 2.8 min (50 atoms, 5 k-points, cell with vacuum) on 4 vCPUs, summing to 7.2 min.", "r²SCAN+rVV10 relaxation in a fixed cell, 3 runs (cell with vacuum, 5 steps): from 55 s (40 atoms, 9 k-points) to 2.4 min (80 atoms, 3 k-points) on 16 vCPUs (Intel Xeon), summing to 4.3 min.", "r²SCAN+rVV10 relaxation in a fixed cell (20 atoms, 9 k-points, cell with vacuum, 6 steps): 1.9 min on 4 vCPUs (AMD EPYC 7R43).", "r²SCAN+rVV10 relaxation in a fixed cell (80 atoms, 4 k-points, cell with vacuum, 5 steps): 7 s on one H100 GPU.", "r²SCAN+rVV10 single point, 9 runs (cell with vacuum): from 11 s (50 atoms, 2 k-points) to 8.5 min (50 atoms, 48 k-points) on 16 vCPUs, summing to 19 min.", "r²SCAN+rVV10 single point, 6 runs: from 26 s (20 atoms, 4 k-points, cell with vacuum) to 5.0 min (10 atoms, 720 k-points) on 4 vCPUs (Intel Xeon), summing to 9.3 min.", "r²SCAN+rVV10 single point, 2 runs (cell with vacuum): 5 s (50 atoms, 10 k-points) and 5 s (80 atoms, 5 k-points) on one H100 GPU.", "r²SCAN+rVV10 single point with band energies, 3 runs (cell with vacuum): from 31 s (40 atoms, 16 k-points, bands at 13 k-points) to 3.4 min (80 atoms, 4 k-points, bands at 10 k-points) on 16 vCPUs, summing to 5.6 min.", "r²SCAN+rVV10 single point with band energies, 2 runs (10 atoms, bands at 1 k-point): 7 s (25 k-points) and 14 s (49 k-points) on 4 vCPUs (Intel Xeon).", "r²SCAN+rVV10 single point with band energies (80 atoms, 5 k-points, bands at 13 k-points, cell with vacuum): 10 s on one H100 GPU.", "HSE06 single point (10 atoms, 49 k-points): 13 s on 16 vCPUs (AMD EPYC).", "HSE06 single point, 4 runs (cell with vacuum): from 41 s (20 atoms, 4 k-points) to 3.9 min (50 atoms, 3 k-points) on 16 vCPUs, summing to 6.6 min.", "Together these used 13 vCPU-hours and 32 s of an H100.", "These runs were for 6 cuts of its faces together."]}}